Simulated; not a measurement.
{"formula": "MgHgSe2", "space_group": "P3m1", "property": "point defect", "of": {"defect": "interstitial H"}, "method": {"name": "DD-RSH-CAM supercell at one k-point, with the atoms held where r²SCAN+rVV10 left them after a search in PBEsol, and corrected for its size", "program": "VASP 6.6.1, with our DFT code for the band gap and the permittivities, and pydefect 0.10.1 for the correction", "known_error": "Hydrogen's levels were 0.13 eV from measured ones on average in eight semiconductors."}, "notes": ["Charges from +1 to −1 were calculated, in a supercell of 48 atoms whose images lie 11.0 Å apart. There, at one mean-value k-point, away from Γ, VASP relaxed 13 defect structures with PBEsol, and then, with r²SCAN+rVV10, the best at each charge that the defect held. A relaxation stops, often at its first step in the second functional, once it is predicted to gain under 4 meV more in the first or 8 meV in the second, and that gain is counted. One that runs out of steps may have up to 50 meV left. The size correction (after Kumagai and Oba) uses a static permittivity of 10.8 to 13.1 by axis.", "Only its likeliest places were calculated, so a lower one may have been missed. Only the nearest neighbours are listed, so longer bonds may be left out.", "A shallow level's depth isn't the hybrid's own, since the model takes its mass and permittivity from the study in r²SCAN.", "The remaining notes are on the crystal's structure and ground state.", "Without spin–orbit coupling, a narrow gap in r²SCAN+rVV10 of a compound of Sb, Te, Hg or Tl can be too wide as well as too narrow."], "caution": "Some of these results are doubtful; see the notes after them.", "values": {"host_band_gap_eV": 1.62, "stable_charges": [1, 0], "transition_levels": [{"charges": "+1/0", "above_valence_band_eV": 1.62, "below_conduction_band_eV": 0.0, "kind": "shallow donor"}]}, "structure": {"cell": {"a": 4.279, "c": 6.94}, "sites": [["Mg", "1a", 0, 0, 0], ["Hg", "1b", "1/3", "2/3", 0.4892], ["Se", "1a", 0, 0, 0.6283], ["Se", "1b", "1/3", "2/3", 0.106]], "relaxed_in": "r²SCAN+rVV10", "starting_structure": "a calculated one from the Open Quantum Materials Database"}, "ground_state": {"method": "r²SCAN+rVV10", "program": "our DFT code", "energy_above_hull_meV_per_atom": 38, "magnetic_order": "none"}, "notes_on_the_results": {"notes": ["VASP then ran DD-RSH-CAM on three of the defect's structures and on the perfect cell, with the atoms held. Those are the states that were stable in r²SCAN or might become so, and the hybrid hasn't tested any other charge. The valence-band top is the perfect cell's highest level, moved by r²SCAN's step from its k-point to the true top, and the gap of 1.6 eV is DD-RSH-CAM's by our DFT code. These values leave out spin–orbit coupling, which narrows the ground state's gap by 0.09 eV. DD-RSH-CAM's share of exact exchange falls from 100% at short range to 14% at long range, which is the inverse of the crystal's electronic permittivity, and is half way between at 0.4 Å.", "As the Fermi level rises through the gap, the defect's charge goes from +1 to 0. (+1/0) is shallow: no deeper state of its electron was found, and a hydrogen-like model with a calculated band mass of 0.11 free-electron masses binds it by under 0.01 eV. No negative state was found to be stable in the gap (though the crossing (+1/−1) lies only 0.10 eV inside the conduction band).", "Counting from the valence-band top, the study from r²SCAN+rVV10's energies, in HSE06's gap of 1.1 eV, has (+1/0) shallow, under 0.01 eV from the conduction-band bottom by a hydrogen-like model.", "At a charge of +1, it has 1 Se at 1.49 Å, and one Hg atom has moved 0.9 Å away from it.", "In DD-RSH-CAM some of the charge is in a band at a charge of 0, so that state is left out.", "These further numbers aren't settled. A state at a charge of 0 isn't counted, since some of the charge is in a band. If it is counted, then by DD-RSH-CAM's own states, at +1, 0 and −1, (+1/0) lies 0.78 eV inside the conduction band. The energy of so spread an electron depends on the cell. At its one k-point, the perfect crystal's lowest empty level lies 1.18 eV above the conduction-band bottom, and the electron gains up to 0.24 eV by exchange with itself.", "Another form of this crystal is 3 meV per atom lower, so this one may be unstable to a distortion that this supercell can't hold."]}, "run_times": {"this_property": ["Our DFT code, r²SCAN DFPT permittivity and Born charges with their ground state (4 atoms, 450 k-points, further k-points of its own for the field's response): 24 s on 16 vCPUs (AMD EPYC).", "Our DFT code, RPA@r²SCAN dielectric matrix at one q-point with its ground state (4 atoms, 9 k-points, 988 empty bands, 150 eV screening cutoff): 17 s on 16 vCPUs (AMD EPYC).", "Our DFT code, DD-RSH-CAM single point (4 atoms, 196 k-points): 28 s on 16 vCPUs (AMD EPYC).", "Our DFT code, r²SCAN single point, 2 runs (4 atoms): 5 s (108 k-points) and 10 s (450 k-points) on 4 vCPUs (AMD EPYC).", "Our DFT code, r²SCAN single point with band energies, 2 runs (4 atoms, 243 k-points): 5 s (bands at 4 k-points) and 13 s (bands at 173 k-points) on 4 vCPUs (AMD EPYC).", "Our DFT code, HSE06 single point (4 atoms, 196 k-points): 22 s on 16 vCPUs (AMD EPYC).", "Our DFT code, r²SCAN single point with band energies (4 atoms, 240 k-points, bands at 4 k-points): 7 s on 4 vCPUs (AMD EPYC).", "Our DFT code, r²SCAN DFPT Γ-point phonons, permittivity and Born charges with their ground state (4 atoms, 450 k-points, further k-points of its own for the field's response): 26 s on 16 vCPUs (AMD EPYC).", "pydefect, finite-size charge corrections, 16 runs: 2 to 3 s each on 4 vCPUs, summing to 34 s.", "Its runs, timed or not, include those on the perfect crystal, and the semilocal search for the defect's structures."]}}